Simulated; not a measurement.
{"film": "amorphous SrTiO₃", "guest": "Sc", "charge": "+3", "method": "Plane-wave PAW DFT in our DFT code, at Γ, in fixed periodic cells with one added atom of the guest. Many starts were proposed by a learned potential, and r²SCAN found every structure here, with a cutoff of 330 eV, coarse grids and a held total spin. Energies are single points at those structures, with a free spin and the program's search for lower electronic states, in r²SCAN, r²SCAN+rVV10 and PBEsol at 570 eV, and in HSE06 and DD-PBE0 at 510 eV. (The cutoffs are smooth, and the program's warnings quote their upper ends, 10% higher.) Another method may prefer another site, spin or path than r²SCAN's. DD-PBE0 is PBE0 with 1/ε∞ of exact exchange, here 0.26. A full shell with a wide gap was tested for a magnetic state only in r²SCAN. There is no spin–orbit coupling, and no thermal or zero-point term. A cell's highest filled and lowest empty Kohn–Sham levels are given where they lie at the guest, shifted for its images, which can put them outside the gap.", "cells": "The film is modelled by 6 periodic cells, with no surface, which were chosen from 8 for a low energy and a wide gap. First the learned potential PET-MAD-S 1.6 quenched them from the melt at a median rate of about 60 K/ps, with springs to keep hot anions from pairing. r²SCAN, in an earlier build of our DFT code, then aged each by keeping whichever of over 100 local disturbances lowered it, and r²SCAN+rVV10 relaxed it to zero stress. This record uses 2 of them.", "check_against_measurements": "This film and charge haven't been checked. In the method's main check, which it missed, singly charged ions' barriers in SiO₂ and As₂Se₃ were about a quarter too low. Six looser comparisons were from 56% too low to 31% too high, and four disputed or doubtful measurements were missed by factors of 2 to 9.", "known_errors": "Cells' barriers scatter by a median 21% of their mean. A missed chain leaves a barrier too high, and a missed site too low. Searched twice as hard from another seed, 11 barriers under 2.8 eV moved by a mean of 7% (37% at worst). Higher ones are usually too high: 11 moved by a mean of 12% (39% at worst), mostly downwards. The RPA, at r²SCAN's structures, differed from 113 full shells' barriers by a mean of 4%, and VASP's r²SCAN from 14 barriers by 1%. In cells four times as large, 9 barriers at charge +1 moved by a mean of 1.4%, and 3 other saddles weren't found again. Real films have rarer and deeper traps, and other defects, than a few small cells do.", "film_alone": {"atoms_in_a_cell": {"O": 63, "Sr": 21, "Ti": 21}, "density_g_per_cm3": 4.22, "r²SCAN_permittivity_at_Γ_as_a_median_of_three_cells": {"static": 15.32, "optical": 3.8}, "gap_at_Γ_eV": {"r²SCAN": 3.57, "r²SCAN+rVV10": 3.56, "PBEsol": 3.17, "HSE06": 4.8, "DD-PBE0": 5.67}}, "definitions": "A cell's barrier is the highest top on the lowest chain of hops found that takes the guest from its lowest site to a site at least 10 Å away, and counts from the lowest site. The search, in r²SCAN, pulled the guest from the low sites in many directions, ran elastic bands between some of them, converged the saddles that mattered, and relaxed to both sides of each. The other methods were run only at the first site and r²SCAN's one or two highest tops, so they can miss their own highest. It's that atom's own barrier, with no field and no other defect. The charge is the whole cell's, and the barrier has no correction for its images. The film's strain energy is that of its atoms as they stand, with the guest taken away, over the untouched film. Its lasting change compares the last site with the first, each emptied and relaxed. Two of the film's atoms count as bonded up to 0.33 Å over their covalent radii's sum, unless both are Si, Ge, B or P and they share two or more N, O or C neighbours. A bond is listed as broken or made only if their distance also changes by over 0.5 Å, and a metal's contacts with metals, Si or Ge aren't listed.", "this_charge's_mean_energy_over_the_stablest_at_mid-gap_eV": {"r²SCAN": 0.0, "HSE06": 0.0}, "methods_spread_percent_of_r²SCAN's": 10, "methods_agree_on_the_cells'_order": true, "rates": {"about": "log₁₀ of the rate a second of such a move, from each method's mean barrier, with an assumed prefactor of 10¹³ a second, no field, and the film and the charge unchanged. An error of 0.2 eV is 1.5 powers of ten at 400 °C.", "100 °C": {"r²SCAN": -20.1, "r²SCAN+rVV10": -20.4, "PBEsol": -17.0, "HSE06": -20.0, "DD-PBE0": -20.1, "r²SCAN's_slowest_and_fastest_cells": [-24.4, -15.9]}, "400 °C": {"r²SCAN": -5.3, "r²SCAN+rVV10": -5.5, "PBEsol": -3.6, "HSE06": -5.3, "DD-PBE0": -5.3, "r²SCAN's_slowest_and_fastest_cells": [-7.7, -3.0]}}, "doubts": ["Some of these results are doubtful; see the notes after them."], "notes_on_the_results": {"doubts": ["In cell 1 the guest leaves the film damaged, so a lower way probably exists, which may be a collective one."]}, "run_times": ["further relaxations at one charge, in r²SCAN at the searches' cutoff, in our DFT code, 2 runs (106 atoms): 68 to 152 s each on one H100.", "a stretch of the search for hops, in r²SCAN at the searches' cutoff, in our DFT code, 10 runs (106 atoms): 308 to 1,522 s each on one H100.", "searches for saddles and their ends with a learned potential, and not DFT, 8 runs (106 atoms): 419 to 749 s each on one shared H100.", "saddles from proposed paths, in r²SCAN at the searches' cutoff, in our DFT code, 4 runs (106 atoms): 84 to 302 s each on one H100.", "relaxations of the film with the guest taken out, in r²SCAN at the searches' cutoff, in our DFT code, 4 runs (105 atoms): 195 to 832 s each on 4 vCPUs (AMD EPYC 9755).", "single points in r²SCAN, with the search for lower states, in our DFT code, 9 runs (105 to 106 atoms): 119 to 754 s each on 8 vCPUs (AMD EPYC 9755).", "single points in r²SCAN, then r²SCAN+rVV10, then PBEsol, with the search for lower states, in our DFT code, 6 runs (106 atoms): 163 to 265 s each on 8 vCPUs (AMD EPYC 9755).", "single points in HSE06, then DD-PBE0, with the search for lower states, in our DFT code, 6 runs (106 atoms): 17 to 25 s each on one H100.", "bands that could complete a lower chain, in r²SCAN at the searches' cutoff, in our DFT code, 2 runs (106 atoms): 20 to 28 s each on one H100."]}